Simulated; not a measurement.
{"formula": "Ce5YP6", "space_group": "C2/m", "property": "relaxed structure and formation energy", "method": {"name": "r²SCAN", "program": "dft", "known_error": "On compounds other than oxides and halides in our tests, it missed measured formation enthalpies by 0.06 eV per atom and volumes by 1.6% on average. Its competing phases and elements may have used any of our builds. Put on one zero, their energies agreed within 0.13 meV per atom in nine of ten, but about one magnetic run in fifty ended in another state."}, "notes": ["A learned potential took the relaxation's first steps, and DFT finished it. No distortion of lower symmetry was looked for, except any that an order of spins or orbitals brings, so the crystal may be unstable against one.", "The hull is built from a list of measured and predicted phases of these elements, in the same method. Most of those were relaxed by a learned potential and then loosely by DFT, which in a few left the potential's cell as it was.", "In our tests the cohesive energies of 22 transition metals missed by 0.4 eV per atom on average, and a compound carries its elements' errors in proportion.", "The states at the Fermi level are averaged over about 0.1 eV.", "A label such as Ce1 counts that element's sites, in the structure's order.", "Our list of phases has no other structure of this formula, so none was compared.", "r²SCAN leaves the 4f electron of trivalent Ce at the Fermi level, which can make an insulator a metal. A partly filled 4f shell has several states in r²SCAN, and a calculation can end in one that is up to 0.1 eV per atom above the lowest.", "r²SCAN can give a metal moments that are too large, or that the real one lacks, and can choose the wrong order.", "The moment on Ce is the spin alone, without the orbital moment, which opposes the spin and is usually larger."], "caution": "Some of these results are doubtful; see the notes after them.", "values": {"formation_energy_eV_per_atom": -1.78, "energy_above_hull_meV_per_atom": 5, "cohesive_energy_eV_per_atom": 5.47, "band_gap_eV": 0.0, "states_at_fermi_level_per_eV_per_atom": 1.07, "unenhanced_sommerfeld_coefficient_mJ_per_K2_per_mol_of_atoms": 2.51, "density_g_per_cm3": 5.31, "volume_Å3_per_atom": 25.42, "magnetic_order": "ferromagnetic", "kind_of_order_is_decided_in_this_method": false, "net_moment_μB_per_formula_unit": 4.43, "dimensions_of_bonding": 3, "is_polar": false, "nearest_neighbours_Å": {"Y–P": 2.9, "Ce–P": 2.94}, "neighbours": {"Ce1": "6 P (4 at 2.94 and 2 at 2.97 Å) [CeP₆ octahedron]", "Ce2": "6 P (4 at 2.94 and 2 at 2.97 Å) [CeP₆ octahedron]", "Ce3": "6 P at 2.94 Å [CeP₆ octahedron]", "Y": "6 P (4 at 2.90 and 2 at 2.91 Å) [YP₆ octahedron]", "P1": "1 Y at 2.91 Å and 5 Ce (4 at 2.94 and 1 at 2.97 Å)", "P2": "1 Y at 2.90 Å and 5 Ce (4 at 2.94 and 1 at 2.97 Å)"}, "lowest_mixture_of_other_formulas": [{"formula": "CeP", "space_group": "Fm-3m", "share_of_atoms": 0.833, "formation_energy_eV_per_atom": -1.767, "structure_is_from": "the Materials Project"}, {"formula": "YP", "space_group": "Fm-3m", "share_of_atoms": 0.167, "formation_energy_eV_per_atom": -1.872, "structure_is_from": "the Materials Project"}], "energy_above_that_mixture_meV_per_atom": 5}, "structure": {"cell": {"a": 7.201, "b": 12.477, "c": 7.204, "beta": 109.48}, "sites": [["Ce", "2a", 0, 0, 0], ["Ce", "4g", 0, 0.3327, 0], ["Ce", "4h", 0, 0.1664, 0.5], ["Y", "2d", 0, 0.5, 0.5], ["P", "4i", 0.2535, 0, 0.7477], ["P", "8j", 0.2468, 0.3354, 0.7468]], "relaxed_in": "r²SCAN", "before_relaxation": {"source": "a calculated one from the Alexandria database", "space_group": "C2/m", "cell": {"a": 7.064, "b": 12.235, "c": 7.062, "beta": 109.47}, "sites": [["Ce", "2a", 0, 0, 0], ["Ce", "4g", 0, 0.3331, 0], ["Ce", "4h", 0, 0.1665, 0.5], ["Y", "2d", 0, 0.5, 0.5], ["P", "4i", 0.2513, 0, 0.7495], ["P", "8j", 0.2488, 0.334, 0.7485]]}}, "notes_on_the_results": {"notes": ["Through their 6 P, Ce1 and Ce2 each share edges with 10 Ce and 2 Y, and corners with 4 Ce (Ce–P–Ce 178 to 179°) and 2 Y. Through its 6 P, Ce3 shares edges with 9 Ce and 3 Y, and corners with 6 Ce (Ce–P–Ce 178 to 179°). Through its 6 P, Y shares edges with 12 Ce, and corners with 6 Ce.", "The formation energy is relative to fcc Ce, hcp Y (ferromagnetic in r²SCAN, unlike the real metal; the moments lower that metal by about 40 meV per Y atom) and black P (measured enthalpies usually start from red P or else from white P, which lies higher).", "The magnetic order is undecided, since the lowest states are too close to rank with confidence."]}, "run_times": {"relaxation_and_ground_state": ["The learned potential PET-MAD, first guess at the structure, which DFT may not use (12 atoms): 8 s on 4 vCPUs (AMD EPYC).", "r²SCAN single point (12 atoms, 36 k-points, spin-polarised): 44 s on 4 vCPUs (Intel Xeon).", "r²SCAN single point, 37 runs: from 11 s (12 atoms, 180 k-points, light settings) to 3.4 min (24 atoms, 144 k-points, spin-polarised) on 16 vCPUs (Intel Xeon), summing to 36 min.", "r²SCAN relaxation (12 atoms, 135 k-points, spin-polarised, 5 steps): 55 s on 16 vCPUs (Intel Xeon).", "r²SCAN single point with band energies (12 atoms, 288 k-points, bands at 241 k-points, spin-polarised): 76 s on 16 vCPUs (Intel Xeon).", "Together these used 10 vCPU-hours."]}}